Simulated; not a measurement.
{"formula": "P4S6", "space_group": "P2_1/m", "property": "effective masses", "method": {"name": "r²SCAN+rVV10 without spin–orbit coupling or phonons, as the bare bands' conductivity masses, averaged over each edge's carriers at 300 K", "program": "The DFT code and BoltzTraP2 26.3.1", "known_error": "We have no test on crystals of molecules, whose masses depend strongly on the functional, and whose real carriers often hop as small polarons."}, "notes": ["A carrier's mass is the harmonic mean over directions.", "The distance to the next band is the least at one k-point, among the states within 0.1 eV of the edge.", "Coordinates of k are in the reciprocal axes of the conventional cell.", "The remaining notes are on the crystal's structure and ground state.", "In a crystal of molecules, the gap in r²SCAN+rVV10 was typically 35 to 45% narrower than by G₀W₀ in our tests."], "values": {"electron_mass_mₑ": 1.0, "electron_masses_by_direction_mₑ": {"at 16° from the normal to the bc plane": 0.73, "at 16° from c": 1.1, "along b": 1.5}, "electron_density_of_states_mass_mₑ": 1.7, "effective_density_of_conduction_states_at_300_K_per_cm3": 5.4e+19, "conduction_bottom_at": "near k = (0.25, 0, 0.01)", "distance_to_the_next_conduction_band_eV": 0.23, "hole_mass_mₑ": 1.7, "hole_masses_by_direction_mₑ": {"along b": 1.2, "at 6° from the normal to the ab plane": 1.4, "at 6° from a": 5.0}, "hole_density_of_states_mass_mₑ": 2.9, "effective_density_of_valence_states_at_300_K_per_cm3": 1.2e+20, "valence_top_at": "near k = (0, 0.33, 0)", "distance_to_the_next_valence_band_eV": 0.0}, "structure": {"cell": {"a": 6.621, "b": 10.584, "c": 6.728, "beta": 90.53}, "sites": [["P", "2e", 0.1826, 0.25, 0.391], ["P", "2e", 0.7089, 0.25, 0.5216], ["P", "4f", 0.2516, 0.6112, 0.7321], ["S", "2e", 0.6465, 0.25, 0.0602], ["S", "2e", 0.9908, 0.25, 0.6498], ["S", "4f", 0.0653, 0.0893, 0.2408], ["S", "4f", 0.3958, 0.0469, 0.7488]], "relaxed_in": "r²SCAN+rVV10", "starting_structure": "a calculated one from the Materials Project"}, "ground_state": {"method": "r²SCAN+rVV10", "program": "dft", "energy_above_hull_meV_per_atom": 15, "magnetic_order": "none"}, "notes_on_the_results": {"notes": ["The remaining notes are on the crystal's structure and ground state.", "Another structure of this formula, one from the Materials Project in space group P2_1/c, made of separate P₄S₆ molecules whose atoms are bonded differently, lies 5 meV per atom below the crystal."]}, "run_times": {"this_property": ["r²SCAN+rVV10 single point with band energies, 6 runs (20 atoms, 24 k-points): from 10 s (bands at 42 k-points) to 33 s (bands at 320 k-points) on 16 vCPUs (AMD EPYC), summing to 2.1 min.", "r²SCAN+rVV10 single point with band energies (20 atoms, 24 k-points, bands at 2 k-points): 9 s on 4 vCPUs (AMD EPYC).", "BoltzTraP2, band interpolation and Boltzmann transport (20 atoms, 6 bands, 714 irreducible k-points): 23 s on 4 vCPUs (AMD EPYC).", "Together these used 35 vCPU-minutes."]}}